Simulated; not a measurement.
{"formula": "Ba2ZnS2F2", "space_group": "P-4m2", "property": "phonon spectrum", "method": {"name": "harmonic phonons by finite displacements in r²SCAN", "program": "The DFT code for the forces and phonopy 4.13 for the interpolation, with our own scripts for the force constants and sums", "known_error": "In our tests of r²SCAN on insulators without moments, the highest optical frequency at Γ, without any longitudinal shift, was typically 1.3% from the measured one (91 crystals) and the entropy at 298 K 1.2% (62), with nine in ten within about 6 and 4%, but one soft polar mode was 30% too low."}, "notes": ["The force constants are from frozen waves at 8 distinct wavevectors, on a superlattice that is at least 11 Å across.", "The LO–TO splitting is from Born charges and ε∞ found by perturbation theory with r²SCAN.", "The optical frequencies at Γ are without the shift of the longitudinal modes.", "The sums over the modes are given whether or not the crystal survives to each temperature, and leave out anharmonicity and thermal expansion.", "An instability between the calculated wavevectors could be missed, as could a weak one to a uniform strain.", "The Debye temperature is that of a Debye spectrum with the same mean frequency, and can lie far from the usual one, which rests on the sound waves.", "The dispersion's lines are in the reciprocal axes of the conventional cell, and run from Γ up to the wave that doubles the primitive cell. A point with * is interpolated, which is least sure for the lowest branches, and can make a real mode imaginary. At ζ = 0 the longitudinal modes have their shift for that direction.", "The remaining notes are on the crystal's structure and ground state.", "The gap in r²SCAN is typically 20 to 30% too narrow, by our tests."], "structure": {"cell": {"a": 4.097, "c": 9.028}, "sites": [["Ba", "2g", 0, 0.5, 0.3204], ["Zn", "1a", 0, 0, 0], ["S", "2g", 0, 0.5, 0.8559], ["F", "1c", 0.5, 0.5, 0.5], ["F", "1d", 0, 0, 0.5]], "relaxed_in": "r²SCAN", "starting_structure": "a calculated one from the Open Quantum Materials Database"}, "values": {"has_imaginary_modes": false, "highest_frequency_cm-1": 374, "optical_frequencies_at_gamma_cm-1": [80, 80, 89, 89, 115, 142, 153, 153, 208, 208, 211, 216, 223, 223, 248, 280, 280, 321], "highest_longitudinal_frequency_at_gamma_cm-1": 374, "frequencies_at_zone_boundary_cm-1": {"Z": [44, 44, 54, 54, 62, 87, 97, 97, 153, 153, 166, 208, 208, 215, 223, 223, 245, 272, 280, 280, 374], "X": [58, 69, 74, 78, 91, 116, 130, 141, 149, 152, 187, 208, 217, 218, 230, 242, 245, 248, 261, 280, 305], "R": [69, 71, 72, 75, 89, 107, 120, 150, 152, 152, 187, 206, 217, 222, 234, 240, 245, 248, 262, 279, 301], "M": [81, 81, 95, 97, 134, 136, 141, 141, 141, 166, 186, 186, 201, 209, 209, 223, 229, 234, 282, 316, 316], "A": [82, 82, 96, 100, 127, 134, 141, 141, 145, 168, 186, 186, 201, 208, 208, 224, 229, 232, 282, 315, 315]}, "dispersion_cm-1": {"(ζ, 0, 0)": {"ζ = 0": [0, 0, 0, 80, 80, 89, 89, 115, 142, 153, 168, 208, 211, 216, 217, 223, 248, 280, 280, 315, 321], "ζ = 1/8*": [25, 28, 46, 79, 83, 90, 94, 117, 142, 153, 172, 209, 211, 216, 220, 223, 248, 278, 278, 304, 323], "ζ = 1/4*": [46, 52, 77, 78, 89, 91, 103, 130, 141, 153, 179, 208, 218, 219, 222, 223, 250, 270, 271, 290, 319], "ζ = 3/8*": [59, 62, 76, 79, 91, 105, 127, 136, 145, 153, 185, 208, 218, 220, 224, 233, 248, 261, 262, 283, 310], "ζ = 1/2": [58, 69, 74, 78, 91, 116, 130, 141, 149, 152, 187, 208, 217, 218, 230, 242, 245, 248, 261, 280, 305]}, "(ζ, ζ, 0)": {"ζ = 0": [0, 0, 0, 80, 80, 89, 89, 115, 142, 153, 168, 208, 211, 216, 217, 223, 248, 280, 280, 315, 321], "ζ = 1/8*": [38, 40, 60, 82, 82, 95, 97, 118, 141, 156, 174, 205, 206, 216, 223, 227, 251, 270, 281, 310, 313], "ζ = 1/4": [58, 69, 75, 94, 112, 115, 115, 125, 138, 163, 185, 195, 198, 220, 222, 234, 241, 265, 267, 306, 309], "ζ = 3/8*": [69, 77, 89, 101, 127, 131, 136, 137, 141, 165, 190, 195, 199, 205, 214, 224, 232, 246, 278, 312, 312], "ζ = 1/2": [81, 81, 95, 97, 134, 136, 141, 141, 141, 166, 186, 186, 201, 209, 209, 223, 229, 234, 282, 316, 316]}, "(0, 0, ζ)": {"ζ = 0": [0, 0, 0, 80, 80, 89, 89, 133, 142, 153, 153, 208, 208, 215, 223, 223, 248, 271, 280, 280, 374], "ζ = 1/8*": [13, 13, 18, 76, 76, 91, 91, 124, 150, 153, 153, 208, 208, 215, 223, 223, 247, 271, 280, 280, 374], "ζ = 1/4*": [25, 25, 36, 69, 69, 94, 94, 110, 153, 153, 159, 208, 208, 215, 223, 223, 246, 272, 280, 280, 374], "ζ = 3/8*": [37, 37, 52, 61, 61, 95, 96, 96, 153, 153, 165, 208, 208, 215, 223, 223, 246, 272, 280, 280, 374], "ζ = 1/2": [44, 44, 54, 54, 62, 87, 97, 97, 153, 153, 166, 208, 208, 215, 223, 223, 245, 272, 280, 280, 374]}}, "density_of_states": {"bin_width_cm-1": 20, "percent_of_modes": [0, 1, 4, 10, 9, 6, 8, 9, 3, 7, 10, 12, 6, 6, 4, 6, 1, 0, 0]}, "mean_frequency_cm-1": 176, "mean_frequency_by_element_cm-1": {"Ba": 104, "Zn": 134, "S": 202, "F": 242}, "debye_temperature_of_the_mean_frequency_K": 337, "widest_gap_cm-1": 0, "zero_point_energy_meV_per_atom": 32.7, "vibrational_free_energy_meV_per_atom": {"50 K": 32, "100 K": 28, "200 K": 10, "298 K": -19, "600 K": -151, "1000 K": -385}, "vibrational_entropy_J_per_K_mol_atoms": {"50 K": 3.4, "100 K": 10.9, "200 K": 23.9, "298 K": 32.9, "600 K": 49.7, "1000 K": 62.3}, "isochoric_heat_capacity_J_per_K_mol_atoms": {"50 K": 6.8, "100 K": 15.1, "200 K": 21.5, "298 K": 23.3, "600 K": 24.5, "1000 K": 24.8}, "isochoric_specific_heat_at_298_K_J_per_g_K": 0.368, "mean_on_site_force_constant_N_per_m": {"Ba": 107, "Zn": 80, "S": 83, "F": 69}, "rms_displacement_along_one_axis_at_298_K_Å": {"Ba": 0.093, "Zn": 0.103, "S": 0.098, "F": 0.108}, "rms_displacement_along_one_axis_at_0_K_Å": {"Ba": 0.038, "Zn": 0.048, "S": 0.054, "F": 0.064}, "rms_displacement_by_axis_at_298_K_Å": {"Ba": {"c": 0.101, "perpendicular to c": 0.089}, "Zn": {"c": 0.093, "perpendicular to c": 0.108}, "S": {"c": 0.102, "perpendicular to c": 0.097}, "F": {"c": 0.115, "perpendicular to c": 0.104}}}, "ground_state": {"method": "r²SCAN", "program": "dft", "energy_above_hull_meV_per_atom": 52, "magnetic_order": "none"}, "notes_on_the_results": {"notes": ["The zone's boundary is listed only where a wave doubles the cell. The softest mode there has 81% of its kinetic energy on Ba and 11% on F, and moves the atoms mostly perpendicular to c.", "The spectrum has no gap wider than 6 cm⁻¹."]}, "run_times": {"this_property": ["r²SCAN single point, 36 runs: from 8 s (7 atoms, 128 k-points) to 23 s (14 atoms, 64 k-points) on 4 vCPUs (AMD EPYC), summing to 9.3 min.", "r²SCAN single point, 12 runs (28 atoms, 32 k-points): 12 to 37 s each on 16 vCPUs, summing to 3.9 min.", "r²SCAN DFPT permittivity and Born charges with their ground state (7 atoms, 100 k-points, further k-points of its own for the field's response): 15 s on 4 vCPUs (AMD EPYC).", "phonopy, phonon spectrum and thermal properties from given force constants (7 atoms): 2 s on 4 vCPUs (AMD EPYC).", "phonopy, phonon density of states from given force constants (7 atoms): 1 s on 4 vCPUs (AMD EPYC).", "phonopy, phonon dispersion from given force constants (7 atoms): 1 s on 4 vCPUs (AMD EPYC).", "Together these used 1.7 vCPU-hours."]}}